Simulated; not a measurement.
{"property": "capture of carriers at a defect's level", "host": "zinc-blende InP", "formula": "InP", "space_group": "F-43m", "defect": "Ga on a site of P", "symbol": "Ga_P", "level": "(0/-1)", "series": ["Capture at the levels of Ga_P in zinc-blende InP", "Capture at the (0/-1) level of Ga_P in zinc-blende InP, alone and with a neighbouring defect", "Capture at the (0/-1) level of defects on a site of P in zinc-blende InP", "Capture at the (0/-1) level of Ga on an anion's site, in several hosts"], "method": "Every value is calculated by DFT, and not measured, in our plane-wave PAW DFT code. Each is under its method's name: the screened hybrid HSE06; DD-r²SCAN, which is r²SCAN with a share of 1/ε∞ = 0.103 of unscreened exact exchange; the middle-range hybrid HISS; or plain r²SCAN, whose gap is too narrow. The cell has 216 sites, on r²SCAN's lattice, with one mean-value k-point and smooth cutoffs centred on 300 eV (HSE06 and HISS) and 360 eV (DD-r²SCAN and r²SCAN). Each charge's start came from a search of many sites, shapes and spins in r²SCAN and HSE06, on an earlier build. HSE06 relaxed those starts. To find two states that a downhill path joins, one charge's structure is then given the other charge and relaxed. Each method relaxed both states at those spins, and followed each along the line through the minima, with closed shells kept unpolarised. Lower electronic states were searched for at both minima's structures, and not at the other points. The points take a looser SCF tolerance than the default, which moved a test's energy by under 0.2 meV. Where the carrier leaves its orbital on the defect, the difference of the two curves is extended as a straight line. Levels have Kumagai and Oba's correction (Phys. Rev. B 89, 195205), and count from that method's own band edges. The ions beyond the cell are added, as a second vibration that a point charge displaces, to the relaxation energies, Huang–Rhys factors, light, barriers and cross-sections. Cross-sections follow Alkauskas, Yan and Van de Walle (Phys. Rev. B 90, 075202), on each method's anharmonic curves. All take HSE06's electron–phonon coupling with the bands within 26 meV of the edge, uncorrected for the cell's charge, and a point charge's Sommerfeld factor at HSE06's harmonic mean mass. That analysis is by our own code. There is no spin–orbit coupling, dispersion term, vibrational entropy or narrowing of the gap by vibrations.", "lab_check": {"result": "This kind missed most of the marks that were set before it was compared with measurements. Only its levels passed. The figures are HSE06's, mostly for Si, Ge and GaN, and no gate oxide or silicon nitride was checked.", "levels": "Passed in HSE06 and DD-r²SCAN, and missed in the other two. 55 of 57 were found, and missed by 0.13 eV on average (10% of the gap), and by up to 0.67. DD-r²SCAN's missed by 0.13, HISS's by 0.18 and r²SCAN's by 0.28. Differences within a host missed by 0.14 eV, which is 90% of their mean size, though those over 0.2 eV had the right sign in 93% of pairs. The only three in oxides (Ga₂O₃ and ZnO) were all about 0.4 eV too shallow (34 to 71% of their depth). HSE06's gaps of GaN and AlN are 8% too narrow, and the other hybrids' 5 to 16% too wide. Oxides' gaps may be further off.", "relaxation_energies": "Missed. 20 were too large by 0.17 eV on average (53% of the measured mean), as an offset and not a factor, and the other hybrids' were larger still. In GaN about 0.07 eV of that comes from how the measured ones are defined. Changes within a host were good to 28%, and those over 0.1 eV had the right sign in 96% of pairs. Ten phonon energies were 37% too low, largely as they leave out the ions beyond the cell.", "light": "Missed. All 16 energies were too low, by 0.45 eV on average (17%; DD-r²SCAN's missed by 12% and HISS's by 11%) and by up to 1.3 in ZnO, though changes over 0.2 eV within a host all had the right sign. Ten widths in GaN were within 11% on average, but their order was unreliable.", "cross_sections": "Missed badly. 30 of 44 got a value. The 16 that release under three times their relaxation energy were off by a median factor of 10, and by up to 10⁵. The other 14 were off by a median factor of about 6,000, and by up to 10¹⁰ or more, nearly all too low, as were all 7 at attractive centres.", "barriers": "Missed. The cross-sections' own had a value for only 11, which missed by 0.02 eV on average, or as much as their size. Of the 16 classical barriers on the curves, 8 were under 0.1 eV, and the rest were 0.12 to 2.3 eV. So a high barrier or a small cross-section here doesn't show that the real capture is slow."}, "known_error": "A random sample, of 69 levels of 25 defects, was repeated in HSE06 in a cell about twice as large, at one k-point. In gaps over 2 eV the levels moved by 0.3% of the gap on average, the relaxation energies by 1.5% of their mean and the barriers by 5% of theirs. In narrower gaps those were 1.3%, 7% and 27%, the last mostly in a few cases. Cross-sections typically moved under twofold, but at worst by over 10⁵ (in Ge). By the later, fuller set of those repeats, about one in nine distances between the minima, and one in seven Huang–Rhys factors, moved by 10% or more. Searching 26 crossings in all coordinates changed their barriers by about 20% of their mean, and lowered 5 by over 0.1 eV. In a small cell, VASP's HSE06 repeated 172 sums of the two relaxation energies to 0.3% of their mean in the wider gaps, and to 0.5% in the narrower. In one more it ended in another electronic state, and was 55% higher. A barrier that rests on an extended curve is rough. Searching 61 defects again, with three times the random moves, found a lower state at 7 of their 183 stable charges (4%).", "definitions": "Q is the mass-weighted distance along the straight line from the higher charge's minimum (x = 0) to the lower's (x = 1). A charge's relaxation energy is its energy at the other's structure above its own minimum. Its phonon energy is from the cell's curvature along Q about that minimum, and its Huang–Rhys factor counts the phonons in its relaxation. A barrier on the curves is the least classical energy at which the two states meet, with the carrier at its band's edge. Tunnelling or a crossing off the line can make a real activation energy far lower, and a repulsive centre's field adds to it. Marcus's is (released − λ)²/4λ, for the mean relaxation energy λ, where the two are within twofold. A capture is inverted if it releases more than the final charge's relaxation energy. Light's energies are vertical ones, between the level and that band's edge. They're given where they lie in the gap and both charges keep the carrier on the defect, and don't show that it glows. A width is at half height, for a Gaussian. It takes one vibration along the line for all those in the cell, and so is narrower than they would give wherever soft and stiff ones both take part. A cross-section is for direct capture by many phonons alone, into one final structure, and is the coefficient over √(3kT/m), with the density-of-states mass. It leaves out capture through excited or hydrogen-like states, other vibrations, Auger capture and light, so a real one can be far larger. The carrier is taken to be in its band, though many oxides trap holes by themselves. A host's atom between the sites, with an empty site beside it, has sometimes just swung aside by about 1 Å, with its bonds whole. A small v is a vacancy.", "notes_with_values_in_HSE06_unless_they_name_another_method": ["Some of these results are doubtful; see the notes after them."], "band_gap_eV": {"HSE06": 1.35, "DD-r²SCAN": 1.48, "HISS": 1.73, "r²SCAN": 1.03}, "level_above_valence_band_eV": {"HSE06": 0.8, "DD-r²SCAN": 0.81, "HISS": 0.95, "r²SCAN": 0.57}, "distance_between_the_minima_u½Å": {"HSE06": 3.11, "DD-r²SCAN": 3.1, "HISS": 3.05, "r²SCAN": 3.25}, "longest_move_of_an_atom_Å": {"HSE06": 0.14, "DD-r²SCAN": 0.15, "HISS": 0.13, "r²SCAN": 0.15}, "part_of_each_relaxation_energy_from_ions_beyond_the_cell_eV": 0.03, "states": [{"charge": 0, "net_spin_μB": 2, "structure_in_HSE06": "One Ga lies on a 4-fold site of P, with 4 In at 2.56 to 2.70 Å.", "relaxation_energy_eV": {"HSE06": 0.24, "DD-r²SCAN": 0.23, "HISS": 0.28, "r²SCAN": 0.2}, "phonon_energy_meV": {"HSE06": 13, "DD-r²SCAN": 13, "HISS": 14, "r²SCAN": 12}, "Huang_Rhys_factor": {"HSE06": 17.0, "DD-r²SCAN": 16.0, "HISS": 18.0, "r²SCAN": 15.0}}, {"charge": -1, "net_spin_μB": 1, "structure_in_HSE06": "One Ga lies on a 4-fold site of P, with 4 In at 2.54 to 2.70 Å.", "relaxation_energy_eV": {"HSE06": 0.28, "DD-r²SCAN": 0.27, "HISS": 0.32, "r²SCAN": 0.23}, "phonon_energy_meV": {"HSE06": 15, "DD-r²SCAN": 15, "HISS": 17, "r²SCAN": 13}, "Huang_Rhys_factor": {"HSE06": 17.0, "DD-r²SCAN": 17.0, "HISS": 18.0, "r²SCAN": 17.0}}], "electron_capture": {"reaction": "Ga_P(0) + e⁻ → Ga_P(-1)", "centre": "neutral", "energy_released_eV": {"HSE06": 0.55, "DD-r²SCAN": 0.67, "HISS": 0.78, "r²SCAN": 0.46}, "barrier_rests_on_an_extended_curve_in": "HSE06, DD-r²SCAN, HISS and r²SCAN", "barrier_on_the_curves_eV": {"HSE06": 0.06, "DD-r²SCAN": 0.14, "HISS": 0.14, "r²SCAN": 0.07}, "Marcus's_barrier_eV": {"HSE06": 0.08, "DD-r²SCAN": 0.18, "HISS": 0.2, "r²SCAN": 0.07}, "emitted_light_eV": {"HSE06": 0.27, "DD-r²SCAN": 0.41, "HISS": 0.46, "r²SCAN": 0.23}, "its_width_at_0_K_eV": {"r²SCAN": 0.13}, "absorbed_light_that_frees_the_carrier_eV": {"HSE06": 0.8, "DD-r²SCAN": 0.91, "HISS": 1.06, "r²SCAN": 0.66}, "doubts_on_the_cross_section": "The coupling along the line is very weak, as it is where symmetry forbids it, so other vibrations, or a band just past the edge, may carry the capture. With the coupling at Ga_P(0) instead, HSE06 gives 6.8e-19 cm², though that coupling may be another orbital's.", "direct_multiphonon_cross_section_at_300_K_cm²": {"HSE06": 8.8e-21, "DD-r²SCAN": 8.2e-22, "HISS": 6e-22, "r²SCAN": 1e-20}, "its_range_among_the_hybrids_in_decades": 1.2, "in_HSE06": {"coupling_eV_per_u½Å": 0.0, "coupling_taken_at": "Ga_P(-1)", "Sommerfeld_factor_at_300_K": 1.0, "coefficient_at_300_K_cm³_per_s": 3.6e-13, "cross_section_cm²": {"150 K": 3.2e-21, "450 K": 1.2e-20}, "its_activation_energy_near_300_K_eV": 0.03}}, "hole_capture": {"reaction": "Ga_P(-1) + h⁺ → Ga_P(0)", "centre": "attractive", "energy_released_eV": {"HSE06": 0.8, "DD-r²SCAN": 0.81, "HISS": 0.95, "r²SCAN": 0.57}, "barrier_rests_on_an_extended_curve_in": "HSE06, DD-r²SCAN, HISS and r²SCAN", "barrier_on_the_curves_eV": {"HSE06": 0.38, "DD-r²SCAN": 0.43, "HISS": 0.52, "r²SCAN": 0.22}, "Marcus's_barrier_eV": {"HSE06": 0.27, "DD-r²SCAN": 0.31, "HISS": 0.36, "r²SCAN": 0.15}, "emitted_light_eV": {"HSE06": 0.55, "DD-r²SCAN": 0.57, "HISS": 0.67, "r²SCAN": 0.37}, "its_width_at_0_K_eV": {"HSE06": 0.15, "DD-r²SCAN": 0.14, "HISS": 0.16, "r²SCAN": 0.13}, "absorbed_light_that_frees_the_carrier_eV": {"HSE06": 1.08, "DD-r²SCAN": 1.07, "HISS": 1.27, "r²SCAN": 0.8}, "doubts_on_the_cross_section": "In HSE06 the capture releases over three times its relaxation energy, where one vibration gives far too little, and other routes usually take over. An attractive centre often captures much faster through its hydrogen-like states.", "direct_multiphonon_cross_section_at_300_K_cm²": {"HSE06": 2.1e-18, "DD-r²SCAN": 6.9e-19, "HISS": 6.3e-20, "r²SCAN": 2.5e-16}, "its_range_among_the_hybrids_in_decades": 1.5, "in_HSE06": {"coupling_eV_per_u½Å": 0.022, "coupling_taken_at": "Ga_P(-1)", "Sommerfeld_factor_at_300_K": 5.4, "coefficient_at_300_K_cm³_per_s": 3e-11, "cross_section_cm²": {"150 K": 2.4e-20, "450 K": 3e-17}, "its_activation_energy_near_300_K_eV": 0.18}}, "agreement_between_methods": {"the_level_lies": {"in the gap's upper half": "HSE06, DD-r²SCAN, HISS and r²SCAN"}, "the_lower_barrier_on_the_curves_is": {"the electron's": "HSE06, DD-r²SCAN, HISS and r²SCAN"}, "the_electron's_capture_is": {"inverted": "HSE06, DD-r²SCAN, HISS and r²SCAN"}, "the_hole's_capture_is": {"inverted": "HSE06, DD-r²SCAN, HISS and r²SCAN"}, "range_of_λ_among_the_hybrids_as_percent_of_its_mean": 17}, "atoms_in_HSE06": {"orbital_that_takes_the_carrier": "By Löwdin's projections at x = 0.5 and one k-point, which can make like atoms differ, it has 28% on Ga1 (mostly p), 13% on In4 (mostly p), 13% on In2 (mostly p), 6% on P3 (mostly p) and 6% on P2 (mostly p), and 6% on the half of the atoms that is furthest from the defect.", "bonds_and_near_distances_that_change_most_Å_from_0_to_-1": ["In4–Ga1 2.701 → 2.557", "In2–Ga1 2.697 → 2.560", "In4–P4 2.562 → 2.609", "In2–P1 2.564 → 2.611", "In4–P5 2.534 → 2.573", "P6–In2 2.533 → 2.571"], "columns": "atom | place at x = 0, in Å from the defect's middle | move to x = 1, in Å | moments at x = 0 and 1, in μB | Bader charges likewise", "nearest_atoms": ["Ga1 | 0.00 0.00 0.00 | 0.00 0.00 -0.08 | 0.53 0.25 | -0.18 -0.19", "In1 | 1.48 -1.47 1.48 | -0.05 0.04 -0.02 | 0.03 0.02 | 0.69 0.68", "In2 | -1.62 -1.42 -1.62 | 0.00 0.02 0.14 | 0.20 0.05 | 0.76 0.69", "In3 | -1.62 1.62 1.43 | 0.03 -0.04 -0.01 | 0.20 0.22 | 0.76 0.77", "In4 | 1.43 1.62 -1.62 | -0.02 -0.01 0.14 | 0.20 0.04 | 0.76 0.68", "P1 | -0.05 -2.90 -3.00 | -0.04 0.01 0.02 | 0.06 0.04 | -0.97 -0.98", "P2 | -3.00 -2.90 -0.05 | -0.06 -0.06 -0.01 | 0.06 0.00 | -0.97 -0.99", "P3 | 2.90 3.00 -0.05 | 0.06 0.06 -0.01 | 0.06 0.00 | -0.97 -0.99", "P4 | 2.90 0.05 -3.00 | -0.01 0.04 0.01 | 0.06 0.04 | -0.97 -0.98", "P5 | -0.08 3.06 -3.06 | 0.04 -0.01 0.01 | 0.03 0.00 | -0.98 -0.98", "P6 | -3.06 0.08 -3.06 | 0.01 -0.04 0.01 | 0.02 0.00 | -0.98 -0.98"]}, "curves_in_HSE06": {"columns": "x | Q in u½Å | the cell's energy in eV above its own minimum, of Ga_P(0) | of Ga_P(-1). Brackets mark a point that the curve leaves out, as one charge's electrons are changing their state there or before it, and a dash one that wasn't obtained.", "points": ["-3.90 | -12.15 | 2.568 | –", "-2.77 | -8.62 | 1.376 | –", "-1.74 | -5.43 | 0.579 | –", "-0.81 | -2.52 | 0.132 | (0.525)", "0.00 | 0.00 | 0.000 | (0.252)", "0.25 | 0.78 | 0.013 | 0.144", "0.50 | 1.56 | 0.053 | 0.065", "0.75 | 2.34 | 0.121 | 0.017", "1.00 | 3.11 | 0.217 | 0.000", "1.73 | 5.39 | (0.542) | 0.148", "2.46 | 7.66 | – | 0.608", "3.20 | 9.97 | – | 1.400", "3.99 | 12.42 | – | 2.587"]}, "repeats": {"HSE06_in_64_sites_at_one_k_point": {"level_above_valence_band_eV": 0.88, "distance_u½Å": 2.85, "relaxation_energies_eV": [0.24, 0.28], "barriers_eV": {"electron": 0.03}}, "HSE06_in_512_sites_at_one_k_point": {"level_above_valence_band_eV": 0.78, "distance_u½Å": 3.28, "relaxation_energies_eV": [0.25, 0.28], "barriers_eV": {"electron": 0.06}, "cross_sections_at_300_K_cm²": {"electron": 1.7e-19, "hole": 2.8e-18}}}, "host_crystal": {"primitive_cell_Å": ["2.9534 -2.9534 0.0000", "-2.9534 0.0000 -2.9533", "2.9534 2.9534 0.0000"], "supercell_matrix": [[-3, -6, -3], [-3, 0, 3], [-3, 0, -3]], "nearest_image_Å": 17.7, "means_over_directions_in_r²SCAN": {"optical_permittivity": 9.74, "static_permittivity": 12.7, "mean_longitudinal_optical_phonon_meV": 42}, "masses_of_one_band_and_valley_in_HSE06": {"electron": {"density_of_states": 0.081, "harmonic_mean": 0.081}, "hole": {"density_of_states": 0.68, "harmonic_mean": 0.17}}}, "notes_on_the_results": {"notes_with_values_in_HSE06_unless_they_name_another_method": ["In the search for starts Ga_P(0) had another spin within 0.1 eV, so its spin is undecided.", "In HSE06, DD-r²SCAN and HISS the carrier changes its orbital on the defect between the minima. The curves keep to one orbital, so barriers beyond that change are less sure.", "In this host bonds that should be equal can come out slightly unequal. "]}, "run_times": ["HSE06 relaxation and search for lower electronic states in our DFT code, 3 runs (216 atoms): 43 to 67 s each on one H200.", "HSE06 in our DFT code: both charges' relaxations, the points of both curves, and the searches for lower electronic states, 2 runs (64 to 216 atoms): 118 to 471 s each on one H200.", "HSE06 relaxation of the perfect supercell, and band edges in the primitive cell, in our DFT code, 3 runs (64 to 512 atoms): 12 to 30 s each on one H200.", "HSE06 electron–phonon couplings with the band edges in our DFT code, 2 runs (216 to 512 atoms): 268 to 1,819 s each on one H200.", "DD-r²SCAN in our DFT code: both charges' relaxations, the points of both curves, and the searches for lower electronic states (216 atoms): 579 s on one H200.", "DD-r²SCAN relaxation of the perfect supercell, and band edges in the primitive cell, in our DFT code (216 atoms): 21 s on one H200.", "HISS in our DFT code: both charges' relaxations, the points of both curves, and the searches for lower electronic states (216 atoms): 590 s on one H200.", "HISS relaxation of the perfect supercell, and band edges in the primitive cell, in our DFT code (216 atoms): 27 s on one H200.", "r²SCAN in our DFT code: both charges' relaxations, the points of both curves, and the searches for lower electronic states (216 atoms): 1,918 s on 32 vCPUs (AMD EPYC).", "r²SCAN relaxation of the perfect supercell, and band edges in the primitive cell, in our DFT code (216 atoms): 27 s on 32 vCPUs (AMD EPYC).", "HSE06 in our DFT code: both charges' relaxations, the points of both curves, and the searches for lower electronic states (512 atoms): 3,440 s on one H100."]}